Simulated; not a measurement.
{"series": "Ta on Mo in 2H-MoSe₂", "what_changes": "the dopant's concentration, and with it the shape of its ordered array", "about": "These values are gathered from the members' own records, and the series may have further members that aren't given here. A pair of members is compared in the methods that have both. The methods disagree on it if two put it in opposite orders, each by more than any stated margin, and it's otherwise too close to tell if one is within that margin. Signs are counted likewise. A percentage is null where the mean size is within the margin. Agreement between methods doesn't show that they're right.", "quantities": [{"quantity": "free electrons for each dopant, with holes negative", "methods_and_checks": ["Plane-wave PAW calculations in VASP 6.6.1 (our patched build) of ordered supercells with the undoped lattice, on r²SCAN's structures (with rVV10 in a layered host), with no spin–orbit coupling. Our own script unfolds their bands onto the host's."], "members": [{"member": "2% of the Mo sites (3.2×10²⁰ cm⁻³)", "r²SCAN": -1.0, "TASK": -1.0, "LAK": -1.0}, {"member": "3.12% of the Mo sites (5.0×10²⁰ cm⁻³)", "r²SCAN": -1.0, "TASK": -1.0, "LAK": -1.0}, {"member": "4.17% of the Mo sites (6.7×10²⁰ cm⁻³)", "HSE06": -1.0, "r²SCAN": -1.0, "TASK": -1.0, "LAK": -1.0}, {"member": "12.5% of the Mo sites (2.0×10²¹ cm⁻³)", "HSE06": -1.0, "r²SCAN": -1.0, "TASK": -1.0, "LAK": -1.0}], "agreement": {"margin": 0.15, "all methods": {"on_each_member's_sign": {"agree": 4, "disagree": 0}, "on_each_pair's_order": {"agree": 0, "disagree": 0, "too_close_to_tell": 6}}, "TASK against r²SCAN": {"on_each_member's_sign": {"agree": 4, "disagree": 0}, "on_each_pair's_order": {"agree": 0, "disagree": 0, "too_close_to_tell": 6}, "mean_difference": 0.0, "mean_absolute_difference_as_percent_of_the_mean_size": 0.0, "mean_absolute_difference_in_changes_between_members_as_percent_of_their_mean_size": null}, "LAK against r²SCAN": {"on_each_member's_sign": {"agree": 4, "disagree": 0}, "on_each_pair's_order": {"agree": 0, "disagree": 0, "too_close_to_tell": 6}, "mean_difference": 0.0, "mean_absolute_difference_as_percent_of_the_mean_size": 0.0, "mean_absolute_difference_in_changes_between_members_as_percent_of_their_mean_size": null}, "HSE06 against r²SCAN": {"on_each_member's_sign": {"agree": 2, "disagree": 0}, "on_each_pair's_order": {"agree": 0, "disagree": 0, "too_close_to_tell": 1}, "mean_difference": 0.0, "mean_absolute_difference_as_percent_of_the_mean_size": 0.0, "mean_absolute_difference_in_changes_between_members_as_percent_of_their_mean_size": null}}}, {"quantity": "the change in the gap between the host's band edges, at the undoped lattice, in eV", "methods_and_checks": ["Plane-wave PAW calculations in VASP 6.6.1 (our patched build) of ordered supercells with the undoped lattice, on r²SCAN's structures (with rVV10 in a layered host), with no spin–orbit coupling. Our own script unfolds their bands onto the host's. None of these functionals has the carriers' dynamical screening, which narrows a real doped crystal's gap, and only the hybrid has part of their exchange. The gap's narrowing by carriers missed our check: for Si in β-Ga₂O₃ and Zn in GaAs, HSE06 gave only about 12% of that inferred from measurements, and the meta-GGAs about 5%. For 11 isovalent dopants in tetrahedral hosts and In₂O₃, HSE06's change of gap, with the lattice free, always had the measured sign, and a median error of 0.02 eV, or 18% (15 to 34% in the meta-GGAs). It missed our check on the differences between one host's dopants. The array's shape matters. For 147 dopants in two shapes of cell, scaled to one concentration, r²SCAN's change of gap differed by a median of 0.012 eV (28% of it), and for one in ten by over 0.04 eV, or more than its own size. The edges are the host's own, at Γ and at 0.54 of the way from Γ to K, and each is the mean of any states that the dopant splits, at one k-point of the cell. Its own states, a split-off one or another valley may lie further into the gap."], "members": [{"member": "2% of the Mo sites (3.2×10²⁰ cm⁻³)", "r²SCAN": -0.02, "TASK": -0.028, "LAK": -0.023}, {"member": "3.12% of the Mo sites (5.0×10²⁰ cm⁻³)", "r²SCAN": -0.025, "TASK": -0.037, "LAK": -0.03}, {"member": "4.17% of the Mo sites (6.7×10²⁰ cm⁻³)", "HSE06": -0.061, "r²SCAN": -0.027, "TASK": -0.04, "LAK": -0.033}, {"member": "12.5% of the Mo sites (2.0×10²¹ cm⁻³)", "HSE06": -0.148, "r²SCAN": -0.081, "TASK": -0.109, "LAK": -0.09}], "agreement": {"margin": 0.01, "all methods": {"on_each_member's_sign": {"agree": 4, "disagree": 0}, "on_each_pair's_order": {"agree": 3, "disagree": 0, "too_close_to_tell": 3}}, "TASK against r²SCAN": {"on_each_member's_sign": {"agree": 4, "disagree": 0}, "on_each_pair's_order": {"agree": 3, "disagree": 0, "too_close_to_tell": 3}, "mean_difference": -0.0152, "mean_absolute_difference_as_percent_of_the_mean_size": 39.9, "mean_absolute_difference_in_changes_between_members_as_percent_of_their_mean_size": 33.0}, "LAK against r²SCAN": {"on_each_member's_sign": {"agree": 4, "disagree": 0}, "on_each_pair's_order": {"agree": 3, "disagree": 0, "too_close_to_tell": 3}, "mean_difference": -0.00575, "mean_absolute_difference_as_percent_of_the_mean_size": 15.0, "mean_absolute_difference_in_changes_between_members_as_percent_of_their_mean_size": 10.3}, "HSE06 against r²SCAN": {"on_each_member's_sign": {"agree": 2, "disagree": 0}, "on_each_pair's_order": {"agree": 1, "disagree": 0}, "mean_difference": -0.0505, "mean_absolute_difference_as_percent_of_the_mean_size": 93.5, "mean_absolute_difference_in_changes_between_members_as_percent_of_their_mean_size": 61.1}}}, {"quantity": "the change in the gap once the lattice is free, in eV", "methods_and_checks": ["Plane-wave PAW calculations in VASP 6.6.1 (our patched build) of ordered supercells with the undoped lattice, on r²SCAN's structures (with rVV10 in a layered host), with no spin–orbit coupling. Our own script unfolds their bands onto the host's. None of these functionals has the carriers' dynamical screening, which narrows a real doped crystal's gap, and only the hybrid has part of their exchange. The gap's narrowing by carriers missed our check: for Si in β-Ga₂O₃ and Zn in GaAs, HSE06 gave only about 12% of that inferred from measurements, and the meta-GGAs about 5%. For 11 isovalent dopants in tetrahedral hosts and In₂O₃, HSE06's change of gap, with the lattice free, always had the measured sign, and a median error of 0.02 eV, or 18% (15 to 34% in the meta-GGAs). It missed our check on the differences between one host's dopants. The array's shape matters. For 147 dopants in two shapes of cell, scaled to one concentration, r²SCAN's change of gap differed by a median of 0.012 eV (28% of it), and for one in ten by over 0.04 eV, or more than its own size. The edges are the host's own, at Γ and at 0.54 of the way from Γ to K, and each is the mean of any states that the dopant splits, at one k-point of the cell. Its own states, a split-off one or another valley may lie further into the gap. To that is added the undoped host's change of gap, in r²SCAN+rVV10, under the strain that would free the doped cell."], "members": [{"member": "2% of the Mo sites (3.2×10²⁰ cm⁻³)", "r²SCAN": -0.043, "TASK": -0.051, "LAK": -0.046}, {"member": "3.12% of the Mo sites (5.0×10²⁰ cm⁻³)", "r²SCAN": -0.059, "TASK": -0.071, "LAK": -0.065}, {"member": "4.17% of the Mo sites (6.7×10²⁰ cm⁻³)", "HSE06": -0.103, "r²SCAN": -0.069, "TASK": -0.082, "LAK": -0.075}, {"member": "12.5% of the Mo sites (2.0×10²¹ cm⁻³)", "HSE06": -0.213, "r²SCAN": -0.146, "TASK": -0.173, "LAK": -0.155}], "agreement": {"margin": 0.01, "all methods": {"on_each_member's_sign": {"agree": 4, "disagree": 0}, "on_each_pair's_order": {"agree": 5, "disagree": 0, "too_close_to_tell": 1}}, "TASK against r²SCAN": {"on_each_member's_sign": {"agree": 4, "disagree": 0}, "on_each_pair's_order": {"agree": 5, "disagree": 0, "too_close_to_tell": 1}, "mean_difference": -0.015, "mean_absolute_difference_as_percent_of_the_mean_size": 18.9, "mean_absolute_difference_in_changes_between_members_as_percent_of_their_mean_size": 18.2}, "LAK against r²SCAN": {"on_each_member's_sign": {"agree": 4, "disagree": 0}, "on_each_pair's_order": {"agree": 5, "disagree": 0, "too_close_to_tell": 1}, "mean_difference": -0.006, "mean_absolute_difference_as_percent_of_the_mean_size": 7.6, "mean_absolute_difference_in_changes_between_members_as_percent_of_their_mean_size": 5.6}, "HSE06 against r²SCAN": {"on_each_member's_sign": {"agree": 2, "disagree": 0}, "on_each_pair's_order": {"agree": 1, "disagree": 0}, "mean_difference": -0.0505, "mean_absolute_difference_as_percent_of_the_mean_size": 47.0, "mean_absolute_difference_in_changes_between_members_as_percent_of_their_mean_size": 42.9}}}, {"quantity": "the Fermi level's depth into the valence band, in eV", "methods_and_checks": ["Plane-wave PAW calculations in VASP 6.6.1 (our patched build) of ordered supercells with the undoped lattice, on r²SCAN's structures (with rVV10 in a layered host), with no spin–orbit coupling. Our own script unfolds their bands onto the host's. The rise of the absorption edge, or of the Fermi level over the valence edge, missed our check: for 10 donors in oxides and GaN, HSE06's was always above the measured one, by a median of 0.24 eV, or 82%, and the meta-GGAs' by 0.23 to 0.29 eV. It had the right order in 39 of the 41 pairs of one lab's samples that differ by over 0.05 eV. Between two shapes of cell, for 120 donors and acceptors in r²SCAN, the dopant's effect on the Fermi level differed by a median of 0.006 eV (2% of its depth), and for one in ten by over 0.04 eV (9%). Its effect on the mass differed by under 4% of the mass for nine in ten. "], "members": [{"member": "2% of the Mo sites (3.2×10²⁰ cm⁻³)", "r²SCAN": 0.16, "TASK": 0.165, "LAK": 0.161}, {"member": "3.12% of the Mo sites (5.0×10²⁰ cm⁻³)", "r²SCAN": 0.209, "TASK": 0.217, "LAK": 0.212}, {"member": "4.17% of the Mo sites (6.7×10²⁰ cm⁻³)", "HSE06": 0.275, "r²SCAN": 0.242, "TASK": 0.253, "LAK": 0.247}, {"member": "12.5% of the Mo sites (2.0×10²¹ cm⁻³)"}], "agreement": {"margin": 0.03, "all methods": {"on_each_member's_sign": {"agree": 3, "disagree": 0}, "on_each_pair's_order": {"agree": 3, "disagree": 0}}, "TASK against r²SCAN": {"on_each_member's_sign": {"agree": 3, "disagree": 0}, "on_each_pair's_order": {"agree": 3, "disagree": 0}, "mean_difference": 0.008, "mean_absolute_difference_as_percent_of_the_mean_size": 3.9, "mean_absolute_difference_in_changes_between_members_as_percent_of_their_mean_size": 7.3}, "LAK against r²SCAN": {"on_each_member's_sign": {"agree": 3, "disagree": 0}, "on_each_pair's_order": {"agree": 3, "disagree": 0}, "mean_difference": 0.003, "mean_absolute_difference_as_percent_of_the_mean_size": 1.5, "mean_absolute_difference_in_changes_between_members_as_percent_of_their_mean_size": 4.9}}}, {"quantity": "the holes' optical mass, in free electron masses", "methods_and_checks": ["Plane-wave PAW calculations in VASP 6.6.1 (our patched build) of ordered supercells with the undoped lattice, on r²SCAN's structures (with rVV10 in a layered host), with no spin–orbit coupling. Our own script unfolds their bands onto the host's. The masses missed our check against measured plasma energies: for 10 pairs of host and dopant, HSE06's median error was 32%, and the meta-GGAs' 19 to 34%. In HSE06, Mo in In₂O₃ got no mass, and counts as a miss. P in Ge was within 1%, Sn in In₂O₃ about 10% too light, C in GaAs 45% too heavy, and Nb in SrTiO₃ 65% too light. Two labs' masses for Al in ZnO themselves differ by a factor of 1.8. Between two shapes of cell, for 120 donors and acceptors in r²SCAN, the dopant's effect on the Fermi level differed by a median of 0.006 eV (2% of its depth), and for one in ten by over 0.04 eV (9%). Its effect on the mass differed by under 4% of the mass for nine in ten."], "members": [{"member": "2% of the Mo sites (3.2×10²⁰ cm⁻³)", "r²SCAN": 0.984, "TASK": 0.936, "LAK": 0.974}, {"member": "3.12% of the Mo sites (5.0×10²⁰ cm⁻³)", "r²SCAN": 0.993, "TASK": 0.944, "LAK": 0.985}, {"member": "4.17% of the Mo sites (6.7×10²⁰ cm⁻³)", "HSE06": 0.918, "r²SCAN": 1.05, "TASK": 1.01, "LAK": 1.05}, {"member": "12.5% of the Mo sites (2.0×10²¹ cm⁻³)", "HSE06": 0.892, "r²SCAN": 1.03, "TASK": 0.975, "LAK": 1.02}], "agreement": {"margin": 0.08, "all methods": {"on_each_member's_sign": {"agree": 4, "disagree": 0}, "on_each_pair's_order": {"agree": 0, "disagree": 0, "too_close_to_tell": 6}}, "TASK against r²SCAN": {"on_each_member's_sign": {"agree": 4, "disagree": 0}, "on_each_pair's_order": {"agree": 0, "disagree": 0, "too_close_to_tell": 6}, "mean_difference": -0.048, "mean_absolute_difference_as_percent_of_the_mean_size": 4.7, "mean_absolute_difference_in_changes_between_members_as_percent_of_their_mean_size": null}, "LAK against r²SCAN": {"on_each_member's_sign": {"agree": 4, "disagree": 0}, "on_each_pair's_order": {"agree": 0, "disagree": 0, "too_close_to_tell": 6}, "mean_difference": -0.007, "mean_absolute_difference_as_percent_of_the_mean_size": 0.7, "mean_absolute_difference_in_changes_between_members_as_percent_of_their_mean_size": null}, "HSE06 against r²SCAN": {"on_each_member's_sign": {"agree": 2, "disagree": 0}, "on_each_pair's_order": {"agree": 0, "disagree": 0, "too_close_to_tell": 1}, "mean_difference": -0.135, "mean_absolute_difference_as_percent_of_the_mean_size": 13.0, "mean_absolute_difference_in_changes_between_members_as_percent_of_their_mean_size": null}}}, {"quantity": "the holes' optical mass over that of the undoped host's rigid bands with as many, less one, in %", "methods_and_checks": ["Plane-wave PAW calculations in VASP 6.6.1 (our patched build) of ordered supercells with the undoped lattice, on r²SCAN's structures (with rVV10 in a layered host), with no spin–orbit coupling. Our own script unfolds their bands onto the host's. Between two shapes of cell, for 120 donors and acceptors in r²SCAN, the dopant's effect on the Fermi level differed by a median of 0.006 eV (2% of its depth), and for one in ten by over 0.04 eV (9%). Its effect on the mass differed by under 4% of the mass for nine in ten."], "members": [{"member": "2% of the Mo sites (3.2×10²⁰ cm⁻³)", "r²SCAN": 4.0, "TASK": 4.0, "LAK": 4.0}, {"member": "3.12% of the Mo sites (5.0×10²⁰ cm⁻³)", "r²SCAN": 4.0, "TASK": 4.0, "LAK": 4.0}, {"member": "4.17% of the Mo sites (6.7×10²⁰ cm⁻³)", "HSE06": 3.0, "r²SCAN": 8.0, "TASK": 9.0, "LAK": 8.0}, {"member": "12.5% of the Mo sites (2.0×10²¹ cm⁻³)", "HSE06": -8.0, "r²SCAN": -1.0, "TASK": -3.0, "LAK": -2.0}], "agreement": {"margin": 8.0, "all methods": {"on_each_member's_sign": {"agree": 0, "disagree": 0, "too_close_to_tell": 4}, "on_each_pair's_order": {"agree": 1, "disagree": 0, "too_close_to_tell": 5}}, "TASK against r²SCAN": {"on_each_member's_sign": {"agree": 0, "disagree": 0, "too_close_to_tell": 4}, "on_each_pair's_order": {"agree": 1, "disagree": 0, "too_close_to_tell": 5}, "mean_difference": -0.25, "mean_absolute_difference_as_percent_of_the_mean_size": null, "mean_absolute_difference_in_changes_between_members_as_percent_of_their_mean_size": null}, "LAK against r²SCAN": {"on_each_member's_sign": {"agree": 0, "disagree": 0, "too_close_to_tell": 4}, "on_each_pair's_order": {"agree": 1, "disagree": 0, "too_close_to_tell": 5}, "mean_difference": -0.25, "mean_absolute_difference_as_percent_of_the_mean_size": null, "mean_absolute_difference_in_changes_between_members_as_percent_of_their_mean_size": null}, "HSE06 against r²SCAN": {"on_each_member's_sign": {"agree": 0, "disagree": 0, "too_close_to_tell": 2}, "on_each_pair's_order": {"agree": 1, "disagree": 0}, "mean_difference": -6.0, "mean_absolute_difference_as_percent_of_the_mean_size": null, "mean_absolute_difference_in_changes_between_members_as_percent_of_their_mean_size": 22.2}}}, {"quantity": "the lattice's mean linear strain over the dopants' density, in Å³", "methods_and_checks": [{"for": ["2% of the Mo sites (3.2×10²⁰ cm⁻³)"], "about": "r²SCAN+rVV10 in VASP 6.6.1 (our patched build): the stress of an ordered supercell, relaxed at the undoped lattice, over the host's stiffness. Against measured lattices, for 17 dopants in Si, Ge, diamond, GaAs, GaSb and two oxides, the median error in the strain over the dopants' density was 0.25 Å³, or 9%, with every sign right, which passed our check. In those oxides, Nb's in SrTiO₃ was 1% too large, and Sn's in In₂O₃ 37% too small. It has no layered host."}, {"for": ["3.12% of the Mo sites (5.0×10²⁰ cm⁻³)", "4.17% of the Mo sites (6.7×10²⁰ cm⁻³)", "12.5% of the Mo sites (2.0×10²¹ cm⁻³)"], "about": "r²SCAN+rVV10 in VASP 6.6.1 (our patched build): the stress of an ordered supercell, relaxed at the undoped lattice, over the host's stiffness. Against measured lattices, for 17 dopants in Si, Ge, diamond, GaAs, GaSb and two oxides, the median error in the strain over the dopants' density was 0.25 Å³, or 9%, with every sign right, which passed our check. In those oxides, Nb's in SrTiO₃ was 1% too large, and Sn's in In₂O₃ 37% too small. It has no layered host. "}], "members": [{"member": "2% of the Mo sites (3.2×10²⁰ cm⁻³)", "r²SCAN+rVV10": -0.78}, {"member": "3.12% of the Mo sites (5.0×10²⁰ cm⁻³)", "r²SCAN+rVV10": -0.62}, {"member": "4.17% of the Mo sites (6.7×10²⁰ cm⁻³)", "r²SCAN+rVV10": -0.41}, {"member": "12.5% of the Mo sites (2.0×10²¹ cm⁻³)", "r²SCAN+rVV10": 0.66}]}, {"quantity": "the strain across c over the dopants' density, in Å³", "methods_and_checks": [{"for": ["2% of the Mo sites (3.2×10²⁰ cm⁻³)"], "about": "r²SCAN+rVV10 in VASP 6.6.1 (our patched build): the stress of an ordered supercell, relaxed at the undoped lattice, over the host's stiffness. Against measured lattices, for 17 dopants in Si, Ge, diamond, GaAs, GaSb and two oxides, the median error in the strain over the dopants' density was 0.25 Å³, or 9%, with every sign right, which passed our check. In those oxides, Nb's in SrTiO₃ was 1% too large, and Sn's in In₂O₃ 37% too small. It has no layered host."}, {"for": ["3.12% of the Mo sites (5.0×10²⁰ cm⁻³)", "4.17% of the Mo sites (6.7×10²⁰ cm⁻³)", "12.5% of the Mo sites (2.0×10²¹ cm⁻³)"], "about": "r²SCAN+rVV10 in VASP 6.6.1 (our patched build): the stress of an ordered supercell, relaxed at the undoped lattice, over the host's stiffness. Against measured lattices, for 17 dopants in Si, Ge, diamond, GaAs, GaSb and two oxides, the median error in the strain over the dopants' density was 0.25 Å³, or 9%, with every sign right, which passed our check. In those oxides, Nb's in SrTiO₃ was 1% too large, and Sn's in In₂O₃ 37% too small. It has no layered host. "}], "members": [{"member": "2% of the Mo sites (3.2×10²⁰ cm⁻³)", "r²SCAN+rVV10": 5.12}, {"member": "3.12% of the Mo sites (5.0×10²⁰ cm⁻³)", "r²SCAN+rVV10": 4.99}, {"member": "4.17% of the Mo sites (6.7×10²⁰ cm⁻³)", "r²SCAN+rVV10": 4.78}, {"member": "12.5% of the Mo sites (2.0×10²¹ cm⁻³)", "r²SCAN+rVV10": 3.59}]}, {"quantity": "the strain along c over the dopants' density, in Å³", "methods_and_checks": [{"for": ["2% of the Mo sites (3.2×10²⁰ cm⁻³)"], "about": "r²SCAN+rVV10 in VASP 6.6.1 (our patched build): the stress of an ordered supercell, relaxed at the undoped lattice, over the host's stiffness. Against measured lattices, for 17 dopants in Si, Ge, diamond, GaAs, GaSb and two oxides, the median error in the strain over the dopants' density was 0.25 Å³, or 9%, with every sign right, which passed our check. In those oxides, Nb's in SrTiO₃ was 1% too large, and Sn's in In₂O₃ 37% too small. It has no layered host."}, {"for": ["3.12% of the Mo sites (5.0×10²⁰ cm⁻³)", "4.17% of the Mo sites (6.7×10²⁰ cm⁻³)", "12.5% of the Mo sites (2.0×10²¹ cm⁻³)"], "about": "r²SCAN+rVV10 in VASP 6.6.1 (our patched build): the stress of an ordered supercell, relaxed at the undoped lattice, over the host's stiffness. Against measured lattices, for 17 dopants in Si, Ge, diamond, GaAs, GaSb and two oxides, the median error in the strain over the dopants' density was 0.25 Å³, or 9%, with every sign right, which passed our check. In those oxides, Nb's in SrTiO₃ was 1% too large, and Sn's in In₂O₃ 37% too small. It has no layered host. "}], "members": [{"member": "2% of the Mo sites (3.2×10²⁰ cm⁻³)", "r²SCAN+rVV10": -12.59}, {"member": "3.12% of the Mo sites (5.0×10²⁰ cm⁻³)", "r²SCAN+rVV10": -11.85}, {"member": "4.17% of the Mo sites (6.7×10²⁰ cm⁻³)", "r²SCAN+rVV10": -10.79}, {"member": "12.5% of the Mo sites (2.0×10²¹ cm⁻³)", "r²SCAN+rVV10": -5.2}]}]}